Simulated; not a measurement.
{"formula": "LiBaBO3", "space_group": "P2_1/c", "property": "electronic permittivity and Born charges", "method": {"name": "HSE06 perturbation theory, with the ions held, on the structure from r²SCAN", "program": "dft", "known_error": "In our tests of HSE06 on 19 crystals without moments, the electronic permittivity was typically 2% from the measured one, and at worst 35% too low."}, "notes": ["Those differ slightly, which adds to the error of any difference between the runs, and can by itself fail a check.", "The indices and the reflectance, at normal incidence, hold well below the gap and above the vibrations, and the polarisability is by Clausius and Mossotti's relation. A single permittivity is a mean over directions, and the single index and the reflectance follow from the mean electronic permittivity. The principal indices are listed lowest first, and the birefringence is their spread.", "Tensors have x along a and y in the plane of a and b, and a Born tensor is that of the atom at its site's listed position, with a row for each direction of the field. An element's sites are numbered in the structure's order.", "The structure's stability wasn't tested in HSE06.", "The remaining notes are on the crystal's structure and ground state.", "The gap in r²SCAN is typically 20 to 30% too narrow, by our tests."], "caution": "Some of these results are doubtful; see the notes after them.", "structure": {"cell": {"a": 6.479, "b": 7.114, "c": 7.414, "beta": 117.75}, "sites": [["Li", "4e", 0.0957, 0.071, 0.1974], ["Ba", "4e", 0.3239, 0.6394, 0.1644], ["B", "4e", 0.2104, 0.1635, 0.9172], ["O", "4e", 0.0136, 0.1624, 0.7277], ["O", "4e", 0.2566, 0.0054, 0.0381], ["O", "4e", 0.354, 0.1818, 0.4758]], "relaxed_in": "r²SCAN", "starting_structure": "a measured one from the Crystallography Open Database"}, "values": {"electronic_permittivity": 2.94, "refractive_index": 1.72, "principal_refractive_indices": [1.673, 1.719, 1.754], "birefringence": 0.081, "reflectance_below_the_gap": 0.069, "electronic_polarisability_Å3_per_formula_unit": 7.1, "electronic_permittivity_tensor": [[2.85, 0, 0.11], [0, 2.96, 0], [0.11, 0, 3.02]], "born_charges_e": [{"site": "Li", "mean": 1.01, "tensor": [[1.03, 0.09, 0.02], [0.09, 1.0, 0.14], [0.01, 0.14, 1.0]]}, {"site": "Ba", "mean": 2.72, "tensor": [[2.6, -0.05, 0.1], [-0.04, 2.69, -0.06], [0.1, -0.11, 2.86]]}, {"site": "B", "mean": 1.94, "tensor": [[1.2, 0.7, 0.83], [0.75, 2.32, -0.36], [0.78, -0.28, 2.29]]}, {"site": "O1", "mean": -1.89, "tensor": [[-1.66, 0.05, -0.61], [0.01, -1.51, 0.03], [-0.54, -0.01, -2.49]]}, {"site": "O2", "mean": -1.87, "tensor": [[-1.4, -0.18, -0.16], [-0.21, -2.28, 0.45], [-0.14, 0.45, -1.93]]}, {"site": "O3", "mean": -1.91, "tensor": [[-1.77, 0.4, -0.18], [0.4, -2.22, 0.17], [-0.2, 0.19, -1.74]]}]}, "ground_state": {"method": "r²SCAN", "program": "dft", "energy_above_hull_meV_per_atom": 0, "magnetic_order": "none"}, "notes_on_the_results": {"notes": ["The field's k-mesh was a little too coarse. So HSE06's response is corrected by two thirds of the change that r²SCAN shows from that mesh to a converged one, since HSE06's electronic permittivity changed by about that share in our tests. Uncorrected, the mean electronic permittivity is 2.93."]}, "run_times": {"this_property": ["HSE06 single point (24 atoms, 8 k-points): 14 s on 16 vCPUs (AMD EPYC).", "HSE06 DFPT permittivity and Born charges with their ground state (24 atoms, 8 k-points): 7.0 min on 16 vCPUs (AMD EPYC).", "r²SCAN DFPT permittivity and Born charges with their ground state (24 atoms, 8 k-points): 33 s on 16 vCPUs (AMD EPYC).", "r²SCAN DFPT permittivity and Born charges with their ground state (24 atoms, 36 k-points, further k-points of its own for the field's response): 19 s on 16 vCPUs (AMD EPYC).", "Together these used 2.2 vCPU-hours."]}}